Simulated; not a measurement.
{"formula": "YPd3AuB", "space_group": "P6/mmm", "property": "plasma frequency and Fermi velocity", "method": {"name": "r²SCAN", "program": "The DFT code and BoltzTraP2 26.3.1", "known_error": "In our tests on 28 metals, its plasma frequencies missed the measured ones by 13% in the median and were mostly too high, most of all in the magnets Fe and FeSn, at 1.7 and 2.6 times the measured."}, "notes": ["BoltzTraP2 interpolated the bands from 549 irreducible k-points. The sums over the Fermi surface are at 300 K, without spin–orbit coupling. The plasma frequency is Drude's, unscreened. All electrons are taken to have one mean free path λ, which isn't calculated. Correlations that make electrons heavier are left out."], "values": {"plasma_frequency_eV": 4.51, "rms_fermi_velocity_1e5_m_per_s": 5.96, "resistivity_times_mean_free_path_1e-16_ohm_m2": 15.6, "lowest_plasma_frequency_eV": 3.9, "highest_plasma_frequency_eV": 5.54, "resistivity_times_mean_free_path_along_best_axis_1e-16_ohm_m2": 12.3, "resistivity_times_mean_free_path_along_worst_axis_1e-16_ohm_m2": 18.0}, "structure": {"cell": {"a": 5.452, "c": 7.6}, "sites": [["Y", "1a", 0, 0, 0], ["Y", "1b", 0, 0, 0.5], ["Pd", "6i", 0.5, 0, 0.3073], ["Au", "2c", "1/3", "2/3", 0], ["B", "2d", "1/3", "2/3", 0.5]], "relaxed_in": "r²SCAN", "starting_structure": "a calculated one, made by putting other elements into a structure from the Materials Project or the Crystallography Open Database and relaxing it with the learned potential PET-OMat"}, "ground_state": {"method": "r²SCAN", "program": "dft", "energy_above_hull_meV_per_atom": 16, "magnetic_order": "none"}, "notes_on_the_results": {"notes": ["The plasma frequency is 3.90 eV in the ab plane and 5.54 along c, with a root mean square of 4.51. On their own k-mesh, these sums have 0.36 states per eV and atom at the Fermi level.", "The resistivity times λ is 18.0 × 10⁻¹⁶ Ω m² in the ab plane and 12.3 along c, with a harmonic mean of 15.6."]}, "run_times": {"this_property": ["r²SCAN single point with band energies (12 atoms, 245 k-points, bands at 48 k-points): 17 s on 4 vCPUs (AMD EPYC).", "r²SCAN single point with band energies, 6 runs (12 atoms, 245 k-points): from 10 s (bands at 95 k-points) to 30 s (bands at 320 k-points) on 16 vCPUs, summing to 1.8 min.", "BoltzTraP2, band interpolation and Boltzmann transport, 4 runs (12 atoms, 9 bands): from 6 s (48 irreducible k-points) to 12 s (549 irreducible k-points) on 4 vCPUs (AMD EPYC), summing to 36 s.", "Together these used 32 vCPU-minutes."]}}